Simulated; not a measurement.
{"formula": "Mg2CrWO6", "space_group": "P2_1/c", "property": "magnetic ordering temperature, exchange couplings and magnons", "method": {"name": "r²SCAN+U (U = 1 eV on Cr and 3 eV on W) fit to collinear orders' energies, with a classical Monte Carlo", "program": "The DFT code and UppASD 6.0.2", "known_error": "On oxides and fluorides with a U it was mostly too low, and came within a quarter of the measured ordering temperature for 7 of 9 in our first test but only 1 of 11 in a second, where it gave 0.1 to 2 times the measured one, and it was far too high for a ferromagnetic iodide."}, "notes": ["The couplings are from the energies of collinear orders, with the relaxed crystal held. 24 runs were made, in cells of up to 40 atoms. The k-meshes have 27 to 54 points.", "The Curie–Weiss temperature is much rougher than an ordering temperature, and can have the wrong sign where couplings compete.", "A coupling's neighbours are the number of such pairs that an atom of its first site has, on average.", "With a U the couplings and magnons may still be too strong. Classical spins order too low, which can hide that in the temperature.", "The values leave out spin–orbit coupling.", "The remaining notes are on the crystal's structure and ground state.", "The gap in r²SCAN+U may be too narrow, but a U on Mo or W can also open a gap in a crystal that is really a metal.", "The magnetic orders were compared without spin–orbit coupling, which is strong on W, and can change which is lowest.", "r²SCAN+U can choose the wrong magnetic order, or give one to a crystal that really has none."], "caution": "The crystal's structure or ground state is in some doubt; see the notes after the results.", "values": {"curie_temperature_K": 102, "mean_field_temperature_K": 149, "curie_weiss_temperature_K": 92, "model_keeps_the_order": true, "magnon_bandwidth_meV": 101, "spin_wave_stiffness_meV_Å2": 88, "exchange_stiffness_pJ_per_m": 1.4, "mean_spins_with_what_they_induce_μB": {"Cr": 3.0, "W": 1.0}, "chief_couplings": [{"pair": "Cr–W", "distance_Å": 3.67, "neighbours": 2, "J_meV": 10.6}, {"pair": "Cr–W", "distance_Å": 3.67, "neighbours": 2, "J_meV": 4.2}, {"pair": "Cr–W", "distance_Å": 3.75, "neighbours": 2, "J_meV": 4.2}, {"pair": "W–W", "distance_Å": 5.1, "neighbours": 2, "J_meV": 0.2}, {"pair": "W–W", "distance_Å": 5.25, "neighbours": 4, "J_meV": 0.31}, {"pair": "W–W", "distance_Å": 5.25, "neighbours": 4, "J_meV": 0.26}, {"pair": "W–W", "distance_Å": 7.35, "neighbours": 2, "J_meV": -1.5}, {"pair": "Cr–Cr", "distance_Å": 5.25, "neighbours": 4, "J_meV": -0.43}, {"pair": "Cr–Cr", "distance_Å": 5.25, "neighbours": 4, "J_meV": -0.21}, {"pair": "Cr–Cr", "distance_Å": 5.28, "neighbours": 2, "J_meV": 0.5}, {"pair": "Cr–Cr", "distance_Å": 7.35, "neighbours": 2, "J_meV": 0.5}, {"pair": "Cr–Cr", "distance_Å": 7.49, "neighbours": 2, "J_meV": 0.8}]}, "structure": {"cell": {"a": 5.105, "b": 5.282, "c": 9.049, "beta": 124.13}, "sites": [["Mg", "4e", 0.2484, 0.0482, 0.7476], ["Cr", "2a", 0, 0, 0], ["W", "2d", 0.5, 0, 0.5], ["O", "4e", 0.126, 0.0765, 0.251], ["O", "4e", 0.2436, 0.6781, 0.0609], ["O", "4e", 0.3937, 0.1824, 0.0718]], "relaxed_in": "r²SCAN+U (U = 1 eV on Cr and 3 eV on W)", "starting_structure": "a calculated one from the Alexandria database"}, "ground_state": {"method": "r²SCAN+U", "program": "dft", "energy_above_hull_meV_per_atom": 104, "magnetic_order": "ferromagnetic"}, "notes_on_the_results": {"notes": ["They are fitted to E = −Σ J e·e over pairs of unit vectors, so a positive J favours parallel spins. There are 16 couplings, out to 7.5 Å, which take in those of longer bonds. Of the couplings, 4 are too small to tell from none, and taken as none. The fit has no separate term for 5 bonds within that reach, the shortest at 6.34 Å, so their couplings are either missing or taken in by others. The fit misses the energies by 0.10 meV per spin, where those energies span 38 meV per spin.", "All of one atom's couplings add up to: Cr +39.2, W +37.8 meV.", "In the model this order is stable against every small turn, so no spiral, canting or other order lies lower.", "The magnons are from linear spin-wave theory without anisotropy. Their stiffness is the geometric mean of three principal values that run from 80 to 97 meV Å².", "With the same couplings, quantum spins that all had one S would have mean-field and Curie–Weiss temperatures (S + 1)/S times as large as these classical ones. But the model's moments differ in size, and if the real spins do too, no such factor holds.", "The remaining notes are on the crystal's structure and ground state.", "Another structure of this formula, one from the Materials Project in space group P1, lies 22 meV per atom below the crystal.", "The lowest calculated mixture of competing phases rests on the fitted energy of W, with which that metal's compounds are usually off by 0.1 eV for each of its atoms, and seldom by over 0.3. Alloys and other metal-rich compounds of W are left out in r²SCAN+U, and one of them might lower the mixture.", "The gap depends on the magnetic order: on the k-points of the final runs in r²SCAN+U, an order with opposed spins at +6.1 meV per Cr or W atom has a gap about 0.3 eV wider than the given order's."]}, "run_times": {"this_property": ["r²SCAN+U single point, 22 runs (spin-polarised): from 8 s (20 atoms, 54 k-points) to 36 s (40 atoms, 36 k-points) on 16 vCPUs, summing to 6.4 min.", "r²SCAN+U single point, 2 runs (20 atoms, 54 k-points, spin-polarised): 30 to 33 s each on 4 vCPUs (Intel Xeon).", "UppASD, classical Heisenberg Monte Carlo temperature scan with the model's ground state and spin waves (4 spins and 38 couplings per cell, supercells of some thousands of spins): 20 s on 16 vCPUs (Intel Xeon).", "Together these used 1.9 vCPU-hours."]}}